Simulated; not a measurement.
{"formula": "Ni2PdAl2", "space_group": "P4/mbm", "property": "plasma frequency and Fermi velocity", "method": {"name": "r²SCAN", "program": "The DFT code and BoltzTraP2 26.3.1", "known_error": "In our tests on 28 metals, its plasma frequencies missed the measured ones by 13% in the median and were mostly too high, most of all in the magnets Fe and FeSn, at 1.7 and 2.6 times the measured."}, "notes": ["BoltzTraP2 interpolated the bands from 170 irreducible k-points. The sums over the Fermi surface are at 300 K, without spin–orbit coupling. The plasma frequency is Drude's, unscreened. All electrons are taken to have one mean free path λ, which isn't calculated. Correlations that make electrons heavier are left out."], "structure": {"cell": {"a": 6.858, "c": 2.679}, "sites": [["Ni", "4g", 0.126, 0.626, 0], ["Pd", "2a", 0, 0, 0], ["Al", "4h", 0.329, 0.829, 0.5]], "relaxed_in": "r²SCAN", "starting_structure": "a calculated one from the Alexandria database"}, "values": {"plasma_frequency_eV": 5.27, "rms_fermi_velocity_1e5_m_per_s": 5.88, "resistivity_times_mean_free_path_1e-16_ohm_m2": 11.2, "lowest_plasma_frequency_eV": 4.76, "highest_plasma_frequency_eV": 6.15, "resistivity_times_mean_free_path_along_best_axis_1e-16_ohm_m2": 7.28, "resistivity_times_mean_free_path_along_worst_axis_1e-16_ohm_m2": 15.3}, "ground_state": {"method": "r²SCAN", "program": "dft", "energy_above_hull_meV_per_atom": 102, "magnetic_order": "none"}, "notes_on_the_results": {"notes": ["The plasma frequency is 4.76 eV in the ab plane and 6.15 along c, with a root mean square of 5.27. On their own k-mesh, these sums have 0.39 states per eV and atom at the Fermi level.", "The resistivity times λ is 15.3 × 10⁻¹⁶ Ω m² in the ab plane and 7.28 along c, with a harmonic mean of 11.2."]}, "run_times": {"this_property": ["r²SCAN single point with band energies (10 atoms, 320 k-points, bands at 72 k-points): 27 s on 4 vCPUs (Intel Xeon).", "r²SCAN single point with band energies, 2 runs (10 atoms, 320 k-points): 12 s (bands at 320 k-points) and 16 s (bands at 170 k-points) on 16 vCPUs (Intel Xeon).", "BoltzTraP2, band interpolation and Boltzmann transport, 2 runs (10 atoms, 8 bands): 8 s (72 irreducible k-points) and 8 s (170 irreducible k-points) on 4 vCPUs (Intel Xeon).", "Together these used 10 vCPU-minutes."]}}